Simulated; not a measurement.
{"formula": "Ba5(BO3)3F", "space_group": "Pnma", "property": "the gap in a hybrid whose exact exchange follows the crystal's screening at every distance", "method": {"name": "a range-separated dielectric-dependent hybrid, starting from the crystal as relaxed in r²SCAN", "program": "dft", "run_in": "DD-RSH-CAM with spin–orbit coupling", "in_general": "DD-RSH-CAM (Chen et al., 2018, Phys. Rev. Materials 2, 073803) has full exact exchange at short range, and at long range a share 1/ε∞, by r²SCAN. Elements beyond Ni bring spin–orbit coupling, except beside some lanthanides. Zero-point motion is omitted. On 37 semiconductors without O or Cu, at measured cells, its mean error was 0.16 eV, and plain HSE06's 0.22. Many oxides' gaps are 0.5 to 1 eV too wide. The DFT code gives the permittivity, the screening and the levels. Our own scripts fit the range, and find the band edges, taking levels between the k-mesh's points from a like hybrid of shorter range."}, "notes": ["The DFT code calculated the crystal as relaxed in r²SCAN, with no atom moved, and made its orbitals self-consistent in the dielectric-dependent hybrid DD-RSH-CAM. Here its share of exact exchange falls from 100% at short range to 32.9% at long range, and the rest is PBE's. The share is half way down when two electrons are 0.35 Å apart."], "values": {"band_gap_by_DD-RSH-CAM_in_eV": 7.73, "excess_of_the_least_direct_gap_over_the_band_gap_by_DD-RSH-CAM_in_eV": 0, "electronic_permittivity_by_r²SCAN": 3.04, "inverse_range_of_the_screening_in_Å⁻¹": 1.36}, "structure": {"cell": {"a": 7.634, "b": 14.835, "c": 10.304}, "sites": [["Ba", "4c", 0.2125, 0.25, 0.021], ["Ba", "8d", 0.0258, 0.6103, 0.2525], ["Ba", "8d", 0.2463, 0.1194, 0.3739], ["B", "4c", 0.2212, 0.25, 0.6145], ["B", "8d", 0.1986, 0.0403, 0.0602], ["O", "4c", 0.067, 0.25, 0.5452], ["O", "4c", 0.2194, 0.25, 0.7493], ["O", "4c", 0.3801, 0.25, 0.5507], ["O", "8d", 0.0919, 0.0892, 0.1429], ["O", "8d", 0.2211, 0.0374, 0.6048], ["O", "8d", 0.2252, 0.0681, 0.9332], ["F", "4c", 0.3958, 0.25, 0.2356]], "relaxed_in": "r²SCAN", "starting_structure": "a measured one from the Crystallography Open Database"}, "notes_on_the_results": {"notes": ["The share at long range is the inverse of the electronic permittivity, which by perturbation theory in r²SCAN is 3.04, the mean of the principal values 2.97, 3.05 and 3.09.", "The inverse range, μ = 1.36 Å⁻¹, is fitted to the screening, as calculated at 2660 wavevectors in the random-phase approximation on r²SCAN's bands.", "Band gap in DD-RSH-CAM, with spin–orbit coupling: 7.73 eV, direct, at Γ. Without the coupling the band gap is the same."]}, "run_times": {"this_calculation": ["r²SCAN DFPT permittivity and Born charges with their ground state (72 atoms, 12 k-points, further k-points of its own for the field's response): 64 s on 16 vCPUs (AMD EPYC).", "RPA@r²SCAN dielectric matrix at one q-point with its ground state (72 atoms, 1 k-point, 4,868 empty bands, 100 eV screening cutoff): 18 min on 16 vCPUs (Intel Xeon).", "DD-RSH-CAM single point (72 atoms, 4 k-points): 4.3 min on 32 vCPUs (AMD EPYC).", "DD-RSH-CAM's screened stand-in single point with band energies (72 atoms, 4 k-points, bands at 6 k-points): 13 min on 32 vCPUs (AMD EPYC).", "r²SCAN+SOC single point with band energies (72 atoms, 8 k-points, with a search for the band edges over many further k-points): 2.4 min on 16 vCPUs (Intel Xeon).", "DD-RSH-CAM+SOC single point (72 atoms, 4 k-points): 22 min on 32 vCPUs (AMD EPYC).", "Together these used 26 vCPU-hours."]}}